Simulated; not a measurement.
{"formula": "CsEu2F7", "space_group": "C2/m", "property": "Bader charges", "method": {"name": "r²SCAN, with Bader's analysis of the density", "program": "our DFT code", "known_error": "In our tests on over 100 crystals, our DFT code's and VASP's mean charges of an element differed by 0.01 e in the median, and by about 0.3 e at most, in perchlorates, where our DFT code's match a calculation with all the electrons."}, "notes": ["A Bader charge is not an oxidation state: in a salt it's usually smaller, and in an alloy it also counts how the atoms share the space.", "Our own script averages the atoms' charges, and gives any maximum of the density on a bond between two like atoms of a non-metal or metalloid to those atoms.", "The remaining notes are on the crystal's structure and ground state.", "r²SCAN puts Eu's filled 4f levels too high, which narrows the gap of a compound of divalent Eu or closes it, and its volume can be 5% too small. It also binds trivalent Eu too weakly, by about 0.6 eV for each Eu atom beyond its usual error, in our test against measurement.", "Beside the open 4f shell of trivalent Ce, Eu or Yb, the gap in r²SCAN usually opens at the 4f levels, and was 4 to 8 times too narrow in our tests on five oxides.", "r²SCAN can choose the wrong magnetic order, or give one to a crystal that really has none."], "caution": "The crystal's structure or ground state is in some doubt; see the notes after the results.", "values": {"mean_charges_e": {"Cs": 0.94, "Eu": 2.32, "F": -0.8}, "mean_basin_volumes_Å3": {"Cs": 36.1, "Eu": 14.8, "F": 16.7}}, "structure": {"cell": {"a": 13.603, "b": 8.956, "c": 6.883, "beta": 117.2}, "sites": [["Cs", "4i", 0.2313, 0, 0.4654], ["Eu", "8j", 0.0947, 0.2498, 0.8073], ["F", "4g", 0, 0.2071, 0], ["F", "4i", 0.0919, 0, 0.7675], ["F", "4i", 0.3965, 0, 0.1928], ["F", "8j", 0.084, 0.2649, 0.4608], ["F", "8j", 0.2285, 0.2732, 0.1605]], "relaxed_in": "r²SCAN", "starting_structure": "a calculated one, made by putting other elements into a structure from the Materials Project or the Crystallography Open Database and relaxing it with the learned potential PET-OMat"}, "ground_state": {"method": "r²SCAN", "program": "our DFT code", "energy_above_hull_meV_per_atom": null, "magnetic_order": "ferromagnetic", "kind_of_order_is_decided_in_this_method": false}, "notes_on_the_results": {"notes": ["The basins leave out 2% of the cell, where the density is under 0.001 electrons per bohr³.", "The remaining notes are on the crystal's structure and ground state.", "The crystal's relaxation began in space group Cmmm with 10 atoms in the primitive cell, and didn't keep that symmetry.", "Its Eu has a moment of about 6 μB, which marks it as trivalent, or nearly so. The real trivalent ion has no moment in its ground state, since its orbital moment, which is left out here, cancels its spin. r²SCAN also puts its one empty majority-spin 4f level at or just above the Fermi level, which closes any real gap or makes it far too narrow.", "The magnetic order is undecided, since the lowest states are too close to rank with confidence.", "The f electrons can settle in several states here, and a plain start needn't reach the lowest. So after a first relaxation and search of the magnetic orders, our DFT code searched for it, on coarse settings and with no symmetry imposed. The r²SCAN structure and order were then found again, starting from that search's orbitals. A lower state may still exist, as in a larger cell. The crystal isn't compared with competing phases, since their orbitals weren't searched in that way."]}, "run_times": {"this_property": ["Our DFT code, r²SCAN single point with Bader charges (20 atoms, 120 k-points, spin-polarised): 6.1 min on 4 vCPUs (Intel Xeon)."]}}